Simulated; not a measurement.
{"material": "amorphous SiO₂/largely crystalline HfO₂ with an oxide layer of 50% Hg and 50% Lu", "family": "dipole layers between amorphous silica and largely crystalline hafnia", "design": {"dopant": "Lu", "codopant": "Hg", "share": 50}, "added_cations_1e14_per_cm2": {"Hg": 3.63, "Lu": 3.63}, "method": "Learned potentials made this structure. NEP89 quenched the two films, and PET-MAD relaxed them, and then, with every mass set to 25 u, melted the middle of the stack at 5000 K, held it at 3200 K for 4.5 ps, cooled it to 1400 K in 9 ps and then to 100 K, and relaxed it. r²SCAN at 500 eV (PAW, Γ point, dipole correction) then relaxed it for up to 12 steps, towards 0.12 eV/Å. Atoms tagged 0 stayed where the potentials put them, and those tagged 2 moved as one body. The undoped stacks' and crystalline oxides' values were calculated beforehand in the DFT code, with the same PAW files. A threshold shift is the vacuum step of a blank, which is the same stack with a layer of HfO₂, less this stack's.", "check_against_measurements": "This method missed its check: for six elements, differences between mean shifts were 0.32 V off, where 0.25 was allowed and predicting no change gives 0.44. That supports a large change's direction, and not its size. The other quantities are unchecked. No measured shift was compared for Hg. No measured shift was compared for Lu.", "limits": "There is no silicon channel, gate metal or fixed charge, and the layer was put at the interface by hand. The potentials have no explicit long-range electrostatics. PET-MAD's energies favour large dipoles more than r²SCAN's do, so it probably exaggerates differences between layers. The slab's free faces can set its gap. The melt's height is fixed by an assumed volume for each oxide, which the added thickness mostly repeats.", "note": "This is one small glass. Its step scatters from glass to glass by 0.6 to 1.2 V, depending on the layer, so only the mean of many is a prediction. A state's shares are as the DFT code divides it among the atoms, and another division would give other shares.", "zero_of_the_shifts": "The blank only adds HfO₂ to HfO₂, which should shift nothing, yet its vacuum step lies 0.26 ± 0.05 V from that of the stack with no layer, for an unknown cause. So the zero of these shifts is unsure by about that much, and those from the blank were mostly more negative than the measured ones.", "left_out_of_the_mean_because": "the gap was under 0.2 eV", "r2SCAN": {"vacuum_step_hafnia_less_silica_eV": -0.586, "slab_gap_eV": 0.053, "highest_filled_state_shares": {"O": 0.94, "Si": 0.0, "Hf": 0.04, "Hg": 0.01, "Lu": 0.01}, "lowest_empty_state_shares": {"O": 0.91, "Si": 0.0, "Hf": 0.03, "Hg": 0.0, "Lu": 0.05}, "threshold_shift_V": -0.643, "largest_force_left_eV_per_angstrom": 0.067, "dopants": {"Hg": {"effective_coordination_number": 3.48, "oxygen_bond_angstrom": 2.418, "share_of_its_oxygens_on_Si": 0.62, "share_of_its_oxygens_on_Hf": 0.54}, "Lu": {"effective_coordination_number": 5.53, "oxygen_bond_angstrom": 2.194, "share_of_its_oxygens_on_Si": 0.26, "share_of_its_oxygens_on_Hf": 0.74}}, "Si_O_Si_bridges": 44, "oxygens_on_one_Si": 8, "O_O_bonds": 0}, "structure_from_the_learned_potentials": {"cell_angstrom": [10.5, 10.5, 29.0], "elements": "O Si O O Si Si O O O O O Si O Si O Si O O Si O O O O Si Si O Si O Si O Si O O O Si Si O O Si O O O Si O Si O Si Si Si O O O Si Si O O O Si O O O O O O O Si O O O O O O O O O Hf Hf O O O O O O O O Hf O O O O O O O Hf O O O O O O Hf Hf O O O O Hf O Hf Hf O O O Hf Hf O O O O Hf O O O Hf O Hf O O O Hf Hf Hf O Hf O Hf O Hf Hf Hf Hf O O Hf O O Hg Hg Lu Lu O O O O O O Hg O Lu Lu O Hg", "tags": "100000110010011000101101101111001010101110010001001100001110001000001010212211122222122112221212211112211111122111121221112122222222221111221111111111111111111111", "positions_angstrom": [[8.952, 9.34, 9.636], [5.124, 1.172, 6.24], [5.323, 3.706, 8.578], [8.865, 1.651, 5.943], [7.66, 2.62, 6.462], [10.136, 1.412, 6.913], [7.51, 1.646, 12.594], [3.343, 0.303, 10.655], [8.237, 4.099, 6.21], [4.528, 6.225, 8.584], [7.926, 9.425, 13.863], [8.641, 9.618, 8.07], [7.549, 8.554, 5.219], [3.396, 1.009, 12.136], [8.064, 10.283, 17.981], [0.167, 6.698, 8.604], [8.772, 8.165, 7.368], [3.753, 8.69, 9.045], [2.69, 9.915, 9.455], [9.89, 0.076, 7.792], [1.523, 2.633, 9.864], [5.022, 0.929, 12.53], [0.75, 8.021, 7.808], [8.886, 8.586, 12.93], [10.182, 10.017, 10.517], [2.434, 0.303, 8.104], [6.521, 8.485, 11.313], [7.915, 7.795, 11.829], [2.31, 3.614, 10.87], [3.391, 4.446, 10.027], [5.025, 7.752, 8.629], [9.002, 6.321, 5.4], [6.115, 1.992, 10.35], [10.246, 2.674, 7.942], [7.743, 1.993, 14.219], [6.013, 2.256, 8.775], [9.953, 9.491, 12.031], [3.163, 4.462, 7.181], [10.426, 2.541, 9.576], [1.28, 4.664, 11.554], [6.768, 10.089, 11.032], [3.552, 1.296, 5.86], [1.809, 5.321, 6.879], [3.148, 2.666, 11.918], [9.44, 5.14, 6.428], [1.423, 5.681, 8.432], [2.34, 0.419, 6.494], [10.25, 5.126, 11.075], [8.935, 7.883, 5.76], [7.305, 10.165, 7.346], [1.189, 9.552, 10.035], [9.308, 5.232, 12.333], [4.047, 4.688, 8.573], [1.264, 8.144, 6.259], [5.156, 1.198, 7.878], [0.493, 4.634, 6.158], [6.119, 7.886, 9.83], [6.406, 1.028, 11.621], [9.721, 3.863, 10.167], [9.471, 5.82, 7.906], [0.996, 1.225, 6.089], [10.416, 8.448, 5.355], [9.701, 7.421, 13.831], [2.024, 6.709, 6.012], [6.22, 2.295, 5.75], [6.49, 9.203, 6.298], [7.465, 2.416, 8.066], [5.609, 8.139, 7.153], [10.351, 6.548, 10.203], [2.268, 9.375, 5.972], [9.985, 1.145, 10.301], [5.518, 10.246, 5.563], [4.43, 5.11, 23.731], [4.064, 9.824, 15.557], [6.914, 10.359, 21.964], [8.389, 3.36, 23.351], [9.452, 6.728, 19.694], [3.008, 5.206, 19.974], [0.342, 5.07, 20.161], [1.664, 3.356, 21.965], [4.432, 8.608, 23.728], [6.911, 3.361, 21.968], [9.637, 3.368, 21.763], [4.432, 1.609, 23.728], [5.621, 3.375, 18.03], [5.799, 5.11, 22.258], [4.39, 10.362, 21.771], [1.775, 8.689, 16.304], [5.422, 10.337, 18.086], [1.664, 6.856, 21.967], [1.99, 1.604, 23.778], [9.684, 1.612, 23.717], [0.33, 3.503, 18.111], [0.551, 5.107, 22.25], [0.261, 6.837, 18.188], [7.244, 8.611, 23.779], [1.989, 5.104, 23.78], [0.327, 1.706, 20.083], [5.199, 7.187, 17.836], [5.555, 1.642, 20.092], [1.648, 1.675, 18.502], [0.554, 8.606, 22.248], [4.386, 6.862, 21.773], [5.476, 5.179, 20.148], [8.306, 8.351, 19.6], [2.774, 6.813, 17.933], [9.304, 10.294, 19.561], [2.808, 3.462, 18.166], [4.164, 10.403, 19.615], [0.554, 1.606, 22.247], [7.245, 1.609, 23.778], [3.092, 1.659, 19.914], [9.249, 1.692, 14.742], [8.796, 5.294, 14.279], [4.331, 3.447, 19.619], [1.99, 8.608, 23.779], [5.722, 8.008, 15.443], [6.913, 6.859, 21.969], [1.667, 10.357, 21.962], [1.641, 5.149, 18.555], [3.156, 6.763, 14.825], [5.433, 8.403, 12.498], [9.683, 5.112, 23.724], [9.334, 3.332, 19.534], [9.684, 8.608, 23.719], [8.39, 6.858, 23.352], [4.384, 3.365, 21.773], [9.637, 6.861, 21.763], [7.242, 5.109, 23.781], [3.135, 3.356, 23.357], [8.391, 10.358, 23.349], [5.802, 1.609, 22.257], [9.64, 10.36, 21.763], [3.137, 10.356, 23.354], [0.286, 8.607, 20.145], [3.858, 7.911, 16.309], [10.252, 4.562, 15.322], [4.246, 6.864, 19.622], [3.136, 6.856, 23.357], [5.802, 8.61, 22.256], [1.464, 8.663, 18.409], [8.515, 2.816, 17.518], [8.372, 5.102, 19.336], [10.027, 2.794, 16.213], [8.286, 1.621, 19.836], [7.542, 6.018, 15.651], [5.577, 6.5, 13.95], [5.162, 4.219, 12.756], [6.827, 1.526, 18.194], [2.174, 0.081, 15.439], [2.524, 0.457, 13.327], [1.227, 1.734, 16.377], [2.742, 10.468, 18.033], [6.61, 1.258, 15.086], [3.018, 8.608, 19.75], [7.658, 3.642, 14.25], [6.596, 4.797, 16.968], [0.28, 10.372, 18.24], [6.694, 8.672, 18.259], [5.88, 9.844, 14.354], [5.548, 8.585, 20.129], [1.2, 7.126, 14.376]]}, "structure_after_r2SCAN": {"cell_angstrom": [10.5, 10.5, 29.0], "elements": "O Si O O Si Si O O O O O Si O Si O Si O O Si O O O O Si Si O Si O Si O Si O O O Si Si O O Si O O O Si O Si O Si Si Si O O O Si Si O O O Si O O O O O O O Si O O O O O O O O O Hf Hf O O O O O O O O Hf O O O O O O O Hf O O O O O O Hf Hf O O O O Hf O Hf Hf O O O Hf Hf O O O O Hf O O O Hf O Hf O O O Hf Hf Hf O Hf O Hf O Hf Hf Hf Hf O O Hf O O Hg Hg Lu Lu O O O O O O Hg O Lu Lu O Hg", "tags": "100000110010011000101101101111001010101110010001001100001110001000001010212211122222122112221212211112211111122111121221112122222222221111221111111111111111111111", "positions_angstrom": [[8.963, 9.357, 9.637], [5.124, 1.172, 6.24], [5.323, 3.706, 8.578], [8.865, 1.651, 5.943], [7.66, 2.62, 6.462], [10.136, 1.412, 6.913], [7.438, 1.743, 12.586], [3.417, 0.363, 10.549], [8.237, 4.099, 6.21], [4.528, 6.225, 8.584], [7.885, 9.538, 13.779], [8.641, 9.618, 8.07], [7.549, 8.554, 5.219], [3.356, 1.075, 12.012], [7.897, 10.365, 17.425], [0.167, 6.698, 8.604], [8.772, 8.165, 7.368], [3.753, 8.69, 9.045], [2.706, 9.918, 9.436], [9.89, 0.076, 7.792], [1.52, 2.671, 9.847], [4.965, 0.967, 12.505], [0.75, 8.021, 7.808], [8.865, 8.701, 12.866], [10.202, 10.058, 10.487], [2.434, 0.303, 8.104], [6.527, 8.579, 11.251], [7.908, 7.885, 11.781], [2.292, 3.663, 10.85], [3.368, 4.498, 10.017], [5.025, 7.752, 8.629], [9.002, 6.321, 5.4], [6.088, 2.058, 10.351], [10.246, 2.674, 7.942], [7.861, 1.988, 14.164], [6.013, 2.256, 8.775], [9.962, 9.578, 12.014], [3.163, 4.462, 7.181], [10.43, 2.563, 9.562], [1.239, 4.69, 11.545], [6.761, 10.181, 10.992], [3.552, 1.296, 5.86], [1.809, 5.321, 6.879], [3.147, 2.722, 11.873], [9.44, 5.14, 6.428], [1.423, 5.681, 8.432], [2.34, 0.419, 6.494], [10.23, 5.148, 11.019], [8.935, 7.883, 5.76], [7.305, 10.165, 7.346], [1.214, 9.575, 10.048], [9.218, 5.296, 12.22], [4.047, 4.688, 8.573], [1.264, 8.144, 6.259], [5.156, 1.198, 7.878], [0.493, 4.634, 6.158], [6.135, 7.933, 9.804], [6.355, 1.099, 11.603], [9.706, 3.883, 10.132], [9.471, 5.82, 7.906], [0.996, 1.225, 6.089], [10.416, 8.448, 5.355], [9.708, 7.528, 13.722], [2.024, 6.709, 6.012], [6.22, 2.295, 5.75], [6.49, 9.203, 6.298], [7.465, 2.416, 8.066], [5.609, 8.139, 7.153], [10.352, 6.587, 10.195], [2.268, 9.375, 5.972], [9.984, 1.176, 10.284], [5.518, 10.246, 5.563], [4.188, 5.234, 23.227], [3.84, 9.875, 15.082], [6.673, 10.482, 21.46], [8.148, 3.483, 22.846], [9.208, 6.844, 19.207], [2.764, 5.32, 19.503], [0.104, 5.2, 19.651], [1.423, 3.48, 21.461], [4.19, 8.732, 23.224], [6.67, 3.484, 21.464], [9.395, 3.491, 21.259], [4.191, 1.733, 23.224], [5.412, 3.463, 17.542], [5.558, 5.234, 21.754], [4.148, 10.485, 21.267], [1.606, 8.728, 15.859], [5.244, 10.43, 17.526], [1.423, 6.98, 21.463], [1.748, 1.728, 23.274], [9.443, 1.735, 23.213], [0.149, 3.595, 17.703], [0.309, 5.23, 21.746], [0.037, 6.949, 17.696], [7.002, 8.734, 23.275], [1.747, 5.227, 23.276], [0.06, 1.76, 19.573], [4.999, 7.137, 17.437], [5.319, 1.728, 19.545], [1.461, 1.824, 18.028], [0.312, 8.729, 21.744], [4.144, 6.985, 21.268], [5.241, 5.282, 19.639], [8.071, 8.46, 19.042], [2.56, 6.929, 17.463], [9.112, 10.402, 19.071], [2.624, 3.599, 17.69], [3.986, 10.492, 19.117], [0.313, 1.729, 21.743], [7.003, 1.732, 23.274], [2.884, 1.77, 19.465], [9.328, 1.472, 14.589], [8.902, 5.516, 14.149], [4.108, 3.573, 19.125], [1.748, 8.731, 23.274], [5.748, 8.311, 15.447], [6.672, 6.982, 21.464], [1.425, 10.48, 21.458], [1.419, 5.263, 18.057], [3.247, 6.825, 14.404], [5.428, 8.516, 12.44], [9.441, 5.235, 23.22], [9.095, 3.456, 19.068], [9.443, 8.731, 23.215], [8.149, 6.981, 22.848], [4.143, 3.488, 21.269], [9.396, 6.984, 21.259], [7.001, 5.232, 23.277], [2.893, 3.479, 22.853], [8.149, 10.481, 22.844], [5.56, 1.732, 21.753], [9.399, 10.483, 21.259], [2.895, 10.479, 22.85], [0.031, 8.743, 19.628], [3.716, 8.006, 15.915], [10.42, 4.879, 15.155], [3.993, 6.983, 19.17], [2.895, 6.979, 22.853], [5.561, 8.733, 21.752], [1.218, 8.711, 17.911], [8.376, 2.967, 17.083], [8.129, 5.224, 18.832], [9.922, 3.012, 15.785], [8.026, 1.696, 19.309], [7.409, 6.159, 15.307], [5.738, 6.72, 13.746], [5.15, 4.312, 12.736], [6.661, 1.645, 17.517], [1.924, 0.194, 15.113], [2.316, 0.509, 13.04], [1.146, 1.982, 15.954], [2.57, 10.634, 17.509], [6.644, 1.441, 15.097], [2.778, 8.746, 19.223], [8.137, 3.62, 14.346], [6.412, 4.924, 16.6], [0.086, 10.478, 17.682], [6.491, 8.701, 17.628], [5.832, 10.04, 14.271], [5.298, 8.735, 19.593], [1.27, 7.181, 13.982]]}, "run_times": ["melt and quench of 2 cells with the learned potential PET-MAD, 64 runs (162 atoms): 2,402 to 5,779 s each on 4 vCPUs (AMD EPYC, Intel Xeon).", "r²SCAN relaxation, 122 runs (162 atoms): 155 to 1,559 s each on 16 vCPUs (AMD EPYC, Intel Xeon).", "HSE06 single point, 3 runs (162 atoms): 502 to 911 s each on 16 vCPUs (AMD EPYC, Intel Xeon)."]}